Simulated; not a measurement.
{"film": "amorphous Ga–Zn oxide (Ga:Zn = 1:5)", "defect": "an oxygen vacancy", "method": "Plane-wave PAW DFT in VASP 6.6.1, with the potentials In_d, Ga_d_GW, Zn, O and H, at 450 eV, in a periodic amorphous cell of about 72 metal atoms, made self-consistent at the one k-point (¼, ¼, ¼). Each run begins with a rough one in PBEsol, which in a charged cell gives a BRMIX warning, as it starts from neutral atoms. Every run is a single point at a structure that r²SCAN relaxed in our DFT code, in a cell that a learned potential had quenched. A defect's structure is a minimum from a search about one site. It needn't be the lowest there, nor its charge the stable one. The cell has one defect for about 100 O, and a uniform background cancels any charge. Its O are matched to the perfect film's by the least movement, which also names any vacant site, and a distance from the defect is from the nearest of that site and its H. The O K edge is the absorption of X-rays by one O's 1s electron, in the dipole approximation, as the mean of three polarisations. The cell is made self-consistent, without spin, with a whole 1s electron or half of one taken from that O and from the cell, in the meta-GGA r²SCAN or LAK. With that density held, the empty levels are found at four special k-points. A line's energy is its level, plus the cost in total energy of the whole hole in the same functional, plus one constant for each method, which puts crystalline ZnO's highest peak at 537.6 eV, the median of seven published spectra, which span 1.1 eV. Lines are Gaussians, 1 eV wide at half height, and there are no vibrations or excitations of a second electron. Everything is for 528 to 548 eV. The edge is where the cross-section first reaches 0.25 Mb, the mean energy is weighted by it, and a peak is a maximum that stands out by 3% of the highest. An initial-state shift is the depth of r²SCAN's 1s level with no hole, less the mean in the perfect cell. For that, the levels of the half of the atoms that lie furthest from the defect are aligned with the perfect cell's. The O is the hydroxyl's, or at a vacancy the one within 4 Å whose level the vacancy changes most, up or down. It's compared with the O at the same site of the perfect film. A film's spectrum would be the mean over all its O. In, Ga and Zn count as bonded to O within 2.65, 2.35 and 2.5 Å, and to H within 2.45, 2.2 and 2.25, and H to O within 1.3.", "film's_making": "The film is modelled by 7 cubic, periodic and stoichiometric cells of 150 atoms, with no surface and no hydrogen of their own. A learned potential cooled each from a melt, at 30 K/ps from 1,900 to 700 K, at no pressure. Most compositions were cooled more slowly, but those like this one then tend to crystallise. 1 more of this film's cells was dropped for beginning to crystallise. r²SCAN relaxed the cells to zero pressure, though a cube keeps a shear stress of about 1 GPa, and aged them: it put a vacancy (neutral, and +2) or a proton at each O, or a hydride beside each metal atom, relaxed, undid that and relaxed again, and kept any form that was over 0.04 eV lower with no O–O or metal–metal bond. A wider search can still find lower ones. A sputtered or ALD film isn't made so, and its structure may differ.", "known_errors": "At three sites in r²SCAN with a whole hole, a 3×3×3 mesh in place of the four k-points changed the cross-section by 1% on average, and moved the edge and peaks by at most 0.1 eV, though a faint peak can come or go. No larger cell was tried, and no second code has repeated a spectrum.", "lab_check": "Six measured peaks of crystalline β-Ga₂O₃, In₂O₃ and Mg(OH)₂ were compared with our nearest ones. On the scale that we had fixed beforehand, from the highest peaks of ZnO and MgO, r²SCAN's with a whole hole were 1.0 eV off on average, or 30% of the peaks' spacing, which misses our bar of 15%. That matched different peaks of MgO, so after seeing the spectra we set the scale here on ZnO alone. On it the miss is 0.5 eV (15%) with a whole hole in either functional, which is no fresh test. Half a hole does as well on the oxides, but gives no separate first peak in the hydroxide. The heights weren't checked, and we found no measured spectrum of a film like these or of a defect.", "series": "O K edges: oxygen vacancies in amorphous Ga–Zn oxide (Ga:Zn = 1:5)", "cell": {"name": "cell 1, site 86", "atoms_with_no_defect": "Ga12 Zn60 O78", "side_Å": 12.43, "film's_density_g/cm³": 5.27}, "charge": "0", "metals_about_the_vacant_site_in_the_perfect_film": "Ga2Zn", "atoms_within_4_Å_of_the_defect_or_described_below,_by_their_numbers_in_this_cell,_xyz_in_Å": "the vacant site: 0.00 0.00 0.00; Ga 8: -1.30 0.03 -0.62; Ga 0: 0.18 0.76 1.38; Zn 54: 1.53 -0.18 -0.72; O 75: -2.58 -0.89 0.37; O 82: 2.59 -0.57 0.93; O 118: -2.09 1.63 -1.06; O 88: 0.36 -0.26 2.88; O 97: -1.78 -1.11 -2.07; O 95: -1.14 2.00 1.90; O 119: 1.61 1.98 1.55; O 127: 2.10 1.49 -1.56; O 143: 1.69 -1.87 -1.68; Zn 70: -0.06 -2.05 -2.56; Zn 43: 1.65 -1.65 2.44; O 79: 0.84 -3.01 1.32; Zn 62: 2.14 2.91 -0.14; Zn 22: -2.55 2.50 0.69; Zn 58: 1.85 -3.23 -0.22; Ga 2: -3.17 -1.03 2.04", "O": "atom 118", "is": "the most changed O within 4 Å", "neighbours_(and_how_many_O_each_metal_has)": "Ga at 1.84 Å (3 O), Zn at 1.98 Å (4 O), Zn at 2.01 Å (4 O), Zn at 2.26 Å (5 O)", "from_the_defect_Å": 2.86, "in_the_perfect_film": "Ga at 1.81 Å (4 O), Zn at 1.99 Å (4 O), Zn at 2.00 Å (4 O), Zn at 2.20 Å (5 O)", "moved_from_there_Å": 0.12, "initial-state_shift_in_r²SCAN_eV": -0.09, "of_which_the_change_from_the_perfect_film_eV": -0.14, "absorption_in_the_perfect_film": {"cross-section_in_Mb_at_every_0.5_eV_from_528_eV": {"r²SCAN, whole hole": "0.00 0.00 0.00 0.00 0.00 0.00 0.01 0.05 0.13 0.27 0.44 0.63 0.81 0.95 1.03 1.10 1.08 1.01 0.99 0.97 0.90 0.84 0.77 0.73 0.64 0.47 0.35 0.32 0.30 0.28 0.31 0.34 0.31 0.29 0.32 0.38 0.39 0.36 0.37 0.39 0.40", "r²SCAN, half a hole": "0.00 0.00 0.00 0.00 0.00 0.01 0.03 0.08 0.16 0.26 0.38 0.51 0.68 0.80 0.91 1.02 1.05 1.11 1.20 1.21 1.18 1.14 1.11 1.06 0.85 0.64 0.52 0.44 0.39 0.40 0.43 0.39 0.35 0.37 0.41 0.43 0.42 0.43 0.45 0.45 0.45", "LAK, whole hole": "0.00 0.00 0.00 0.00 0.00 0.00 0.02 0.06 0.15 0.30 0.47 0.65 0.81 0.92 0.99 1.05 1.01 0.97 0.95 0.92 0.86 0.81 0.75 0.71 0.61 0.44 0.34 0.30 0.28 0.27 0.30 0.32 0.30 0.29 0.32 0.37 0.37 0.35 0.36 0.38 0.39"}, "peaks_in_eV_(and_Mb)": {"r²SCAN, whole hole": "535.6 (1.11), 543.4 (0.34)", "r²SCAN, half a hole": "537.3 (1.22), 542.9 (0.43)", "LAK, whole hole": "535.5 (1.05), 543.5 (0.32)"}, "edge_eV": {"r²SCAN, whole hole": 532.45, "r²SCAN, half a hole": 532.47, "LAK, whole hole": 532.35}, "mean_energy_eV": {"r²SCAN, whole hole": 538.63, "r²SCAN, half a hole": 539.02, "LAK, whole hole": 538.58}}, "absorption_with_the_defect": {"cross-section_in_Mb_at_every_0.5_eV_from_528_eV": {"r²SCAN, whole hole": "0.00 0.00 0.00 0.00 0.00 0.01 0.03 0.12 0.26 0.37 0.49 0.61 0.75 0.90 0.93 0.92 0.87 0.82 0.85 0.90 0.99 1.08 0.99 0.80 0.62 0.48 0.38 0.31 0.27 0.29 0.33 0.32 0.30 0.31 0.33 0.34 0.35 0.35 0.37 0.37 0.39", "r²SCAN, half a hole": "0.00 0.00 0.00 0.00 0.01 0.03 0.10 0.19 0.27 0.37 0.50 0.60 0.71 0.80 0.85 0.91 0.91 0.88 0.89 0.97 1.18 1.37 1.36 1.13 0.90 0.69 0.50 0.39 0.38 0.42 0.41 0.37 0.38 0.39 0.39 0.40 0.40 0.41 0.41 0.43 0.44", "LAK, whole hole": "0.00 0.00 0.00 0.00 0.00 0.01 0.05 0.15 0.28 0.39 0.50 0.61 0.77 0.90 0.90 0.87 0.81 0.77 0.79 0.85 0.95 1.06 0.97 0.77 0.59 0.46 0.37 0.29 0.25 0.27 0.32 0.31 0.30 0.31 0.32 0.33 0.34 0.34 0.35 0.36 0.38"}, "peaks_in_eV_(and_Mb)": {"r²SCAN, whole hole": "534.8 (0.93), 538.5 (1.08)", "r²SCAN, half a hole": "535.8 (0.92), 538.7 (1.40), 542.6 (0.42)", "LAK, whole hole": "534.6 (0.91), 538.5 (1.06)"}, "edge_eV": {"r²SCAN, whole hole": 531.97, "r²SCAN, half a hole": 531.84, "LAK, whole hole": 531.86}, "mean_energy_eV": {"r²SCAN, whole hole": 538.6, "r²SCAN, half a hole": 538.88, "LAK, whole hole": 538.54}}, "change_from_the_perfect_film_eV": {"edge": {"r²SCAN, whole hole": -0.48, "r²SCAN, half a hole": -0.62, "LAK, whole hole": -0.5}, "mean energy": {"r²SCAN, whole hole": -0.03, "r²SCAN, half a hole": -0.14, "LAK, whole hole": -0.03}}, "run_times": ["r²SCAN ground state, with core levels and field gradients, in VASP, 2 runs (149 to 150 atoms): 291 to 493 s each on 16 vCPUs (AMD EPYC, Intel Xeon).", "r²SCAN single point with a core hole, and its absorption at that density, in VASP, 2 runs (149 to 150 atoms): 964 to 1,261 s each on 16 vCPUs (Intel Xeon).", "r²SCAN single point with half a core hole, and its absorption at that density, in VASP, 2 runs (149 to 150 atoms): 1,118 to 1,186 s each on 16 vCPUs (Intel Xeon).", "LAK single point with a core hole, and its absorption at that density, in VASP, 2 runs (149 to 150 atoms): 1,159 to 1,437 s each on 16 vCPUs (Intel Xeon).", "LAK ground state, with core levels and field gradients, in VASP, 2 runs (149 to 150 atoms): 472 to 633 s each on 16 vCPUs (AMD EPYC)."]}